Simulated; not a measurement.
{"formula": "Sr4Se3S", "space_group": "P2/c", "property": "Bader charges", "method": {"name": "r²SCAN+rVV10, with Bader's analysis of the density", "program": "our DFT code", "known_error": "In our tests on over 100 crystals, our DFT code's and VASP's mean charges of an element differed by 0.01 e in the median, and by about 0.3 e at most, in perchlorates, where our DFT code's match a calculation with all the electrons."}, "notes": ["A Bader charge is not an oxidation state: in a salt it's usually smaller, and in an alloy it also counts how the atoms share the space.", "Our own script averages the atoms' charges, and gives any maximum of the density on a bond between two like atoms of a non-metal or metalloid to those atoms.", "The remaining notes are on the crystal's structure and ground state.", "The gap in r²SCAN+rVV10 is typically 20 to 30% too narrow, by our tests."], "structure": {"cell": {"a": 7.578, "b": 8.75, "c": 7.574, "beta": 109.48}, "sites": [["Sr", "4g", 0.2516, 0.1286, 0.0039], ["Sr", "4g", 0.2567, 0.3786, 0.4987], ["Se", "2e", 0, 0.1258, 0.25], ["Se", "2e", 0, 0.6242, 0.25], ["Se", "2f", 0.5, 0.8742, 0.25], ["S", "2f", 0.5, 0.3761, 0.25]], "relaxed_in": "r²SCAN+rVV10", "starting_structure": "a calculated one from the Alexandria database"}, "values": {"mean_charges_e": {"Sr": 1.51, "Se": -1.5, "S": -1.54}, "mean_basin_volumes_Å3": {"Sr": 19.3, "Se": 40.7, "S": 37.2}}, "ground_state": {"method": "r²SCAN+rVV10", "program": "our DFT code", "energy_above_hull_meV_per_atom": 5, "magnetic_order": "none"}, "run_times": {"this_property": ["Our DFT code, r²SCAN+rVV10 single point with Bader charges (16 atoms, 72 k-points): 15 s on 16 vCPUs (AMD EPYC)."]}}